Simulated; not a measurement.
{"formula": "Y2Ir4AlSn3", "space_group": "P-4m2", "property": "electric field gradients and quadrupole couplings", "method": {"name": "r²SCAN", "program": "dft", "known_error": "These runs use's own PAW data, which differ from the ground state's."}, "notes": ["The gradients are for atoms at rest. Vzz is the tensor's principal value of largest size. A coupling is the size of eQVzz/h, for the isotope's tabulated quadrupole moment Q (Stone, IAEA, INDC(NDS)-0833, 2021). A site's number counts its element's sites in the structure's order.", "Spin–orbit coupling is left out, which can move the gradients at and beside Ir and Sn. In our tests it moved some heavy elements' by next to nothing, and Bi's in Bi₂Se₃ by over half."], "caution": "Some of these results are doubtful; see the notes after them.", "values": {"sites": {"Y": {"Vzz_1e21_V_per_m2": 3.12, "asymmetry": 0.27}, "Ir1": {"Vzz_1e21_V_per_m2": 10.3, "asymmetry": 0.0, "Vzz_axis": "along c", "isotope": "191Ir", "quadrupole_coupling_size_MHz": 203, "highest_NQR_line_MHz": 101}, "Ir2": {"Vzz_1e21_V_per_m2": 10.0, "asymmetry": 0.0, "Vzz_axis": "along c", "isotope": "191Ir", "quadrupole_coupling_size_MHz": 197, "highest_NQR_line_MHz": 98.7}, "Ir3": {"Vzz_1e21_V_per_m2": 8.28, "asymmetry": 0.51, "Vzz_axis": "at right angles to c", "isotope": "191Ir", "quadrupole_coupling_size_MHz": 163, "highest_NQR_line_MHz": 85.2}, "Al": {"Vzz_1e21_V_per_m2": -0.81, "asymmetry": 0.0, "isotope": "27Al", "quadrupole_coupling_size_MHz": 2.86, "highest_NQR_line_MHz": 0.858}, "Sn1": {"Vzz_1e21_V_per_m2": -3.12, "asymmetry": 0.0}, "Sn2": {"Vzz_1e21_V_per_m2": -8.72, "asymmetry": 0.02}}}, "structure": {"cell": {"a": 4.286, "c": 11.014}, "sites": [["Y", "2g", 0, 0.5, 0.2503], ["Ir", "1a", 0, 0, 0], ["Ir", "1b", 0.5, 0.5, 0], ["Ir", "2g", 0, 0.5, 0.6326], ["Al", "1c", 0.5, 0.5, 0.5], ["Sn", "1d", 0, 0, 0.5], ["Sn", "2g", 0, 0.5, 0.8656]], "relaxed_in": "r²SCAN", "starting_structure": "a guess, made by putting other elements into a known structure and scaling its cell"}, "ground_state": {"method": "r²SCAN", "program": "dft", "energy_above_hull_meV_per_atom": 161, "magnetic_order": "none"}, "notes_on_the_results": {"notes": ["By Löwdin's projections in the DFT code, Ir1's d orbitals hold 8.19 electrons, and dxy + dx²−y² − (dxz + dyz)/2 − dz² is −0.13, with z along the axis of Vzz; Ir2's d orbitals hold 8.19 electrons, and dxy + dx²−y² − (dxz + dyz)/2 − dz² is −0.12, with z along the axis of Vzz; Ir3's d orbitals hold 8.30 electrons, and dxy + dx²−y² − (dxz + dyz)/2 − dz² is −0.03, with z along the axis of Vzz. These counts move charge from anions to cations, so they compare only between sites with like neighbours, and to about 0.03 electron. A positive imbalance makes Vzz more positive, but uneven p orbitals, which aren't counted, often outweigh it.", "The gradient at Ir1, Ir2 and Ir3 is less sure than the known error says.", "At Y, Al, Sn1 and Sn2, a coarser mesh of k-points may change the gradient by up to a quarter, or by 0.04 × 10²¹ V/m² where it is small."]}, "run_times": {"this_property": ["r²SCAN single point with electric field gradients (10 atoms, 1,960 k-points): 2.6 min on 4 vCPUs (Intel Xeon).", "r²SCAN single point with electric field gradients on a coarser k-mesh as a check (10 atoms, 968 k-points): 1.7 min on 4 vCPUs (Intel Xeon).", "r²SCAN single point (10 atoms, 432 k-points): 41 s on 4 vCPUs (AMD EPYC).", "Together these used 20 vCPU-minutes."]}}